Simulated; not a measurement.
{"series": "Cd on Sc's site in different crystals", "what_changes": "the host, in order of its band gap", "about": "These values are gathered from the members' own records, and the series may have further members that aren't given here. A pair of members is compared in the methods that have both. The methods disagree on it if two put it in opposite orders, each by more than any stated margin, and it's otherwise too close to tell if one is within that margin. Signs are counted likewise. A percentage is null where the mean size is within the margin. Agreement between methods doesn't show that they're right.", "quantities": [{"quantity": "formation energy from the elements at 0 K, with the Fermi level in mid-gap, in eV", "methods_and_checks": ["The guest comes from its element at 0 K, and any atom that it replaces returns to its own, so no compound limits their chemical potentials. The Fermi level is in the middle of HSE06's gap, and each method has its own lowest charge there. The elements have r²SCAN's structures and magnetic orders in each method, but for weak moments and moves worth under 0.05 eV, and any change that r²SCAN found in a larger supercell is added in each. Unless it's noted otherwise, the r²SCAN and rev-vdW-DF2 values are VASP's, shifted by our DFT code's difference from it on single points in r²SCAN. The HSE06 value comes from the same code and supercells as its levels, with no dispersion forces. The rev-vdW-DF2 value comes from single points in VASP on r²SCAN's structures and spins, at each charge within 0.5 eV of the lowest in r²SCAN. HSE06's and rev-vdW-DF2's formation energies haven't been checked against measurements."], "members": [{"member": "Sc2O3 (Ia-3)", "note": "HSE06's value rests on elemental Sc, and a hybrid is poorly suited to a metal with partly filled d bands.", "r²SCAN": 6.75, "HSE06": 7.04, "rev-vdW-DF2": 6.56}, {"member": "ScAl7N8 (Cm)", "note": "HSE06's value rests on elemental Sc, and a hybrid is poorly suited to a metal with partly filled d bands.", "r²SCAN": 5.12, "HSE06": 5.21, "rev-vdW-DF2": 4.94}], "agreement": {"margin": 0.1, "all methods": {"on_each_member's_sign": {"agree": 2, "disagree": 0}, "on_each_pair's_order": {"agree": 1, "disagree": 0}}, "HSE06 against r²SCAN": {"on_each_member's_sign": {"agree": 2, "disagree": 0}, "on_each_pair's_order": {"agree": 1, "disagree": 0}, "mean_difference": 0.19, "mean_absolute_difference_as_percent_of_the_mean_size": 3.2, "mean_absolute_difference_in_changes_between_members_as_percent_of_their_mean_size": 12.3}, "rev-vdW-DF2 against r²SCAN": {"on_each_member's_sign": {"agree": 2, "disagree": 0}, "on_each_pair's_order": {"agree": 1, "disagree": 0}, "mean_difference": -0.185, "mean_absolute_difference_as_percent_of_the_mean_size": 3.1, "mean_absolute_difference_in_changes_between_members_as_percent_of_their_mean_size": 0.6}}}]}